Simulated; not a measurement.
{"formula": "TlAg3MnSe4", "space_group": "P-43m", "property": "Bader charges", "method": {"name": "r²SCAN+rVV10, with Bader's analysis of the density", "program": "our DFT code", "known_error": "In our tests on over 100 crystals, our DFT code's and VASP's mean charges of an element differed by 0.01 e in the median, and by about 0.3 e at most, in perchlorates, where our DFT code's match a calculation with all the electrons."}, "notes": ["A Bader charge is not an oxidation state: in a salt it's usually smaller, and in an alloy it also counts how the atoms share the space.", "Our own script averages the atoms' charges, and gives any maximum of the density on a bond between two like atoms of a non-metal or metalloid to those atoms.", "Electrons between the atoms, as in an electride, count as an atom's unless the density has a maximum there.", "The values leave out spin–orbit coupling.", "The remaining notes are on the crystal's structure and ground state.", "r²SCAN+rVV10 can give a metal moments that are too large, or that the real one lacks, and can choose the wrong order."], "caution": "The crystal's structure or ground state is in some doubt; see the notes after the results.", "values": {"mean_charges_e": {"Tl": 0.63, "Ag": 0.31, "Mn": 1.05, "Se": -0.66}, "mean_basin_volumes_Å3": {"Tl": 33.4, "Ag": 23.7, "Mn": 12.6, "Se": 31.6}}, "structure": {"cell": {"a": 6.243}, "sites": [["Tl", "1a", 0, 0, 0], ["Ag", "3c", 0, 0.5, 0.5], ["Mn", "1b", 0.5, 0.5, 0.5], ["Se", "4e", 0.2737, 0.2737, 0.2737]], "relaxed_in": "r²SCAN+rVV10", "starting_structure": "a calculated one from the Open Quantum Materials Database"}, "ground_state": {"method": "r²SCAN+rVV10", "program": "our DFT code", "energy_above_hull_meV_per_atom": 126, "magnetic_order": "ferromagnetic"}, "notes_on_the_results": {"notes": ["The remaining notes are on the crystal's structure and ground state.", "The Mn ions lie on a symmetry axis and, by a rough count from the net moment, may have their d level partly filled. Uniform strains that split it led to no clearly lower state, but no run started from a Jahn–Teller distortion that alternates from ion to ion. So r²SCAN+rVV10 could have missed a gap that needs such a distortion, or an order of the orbitals or charges."]}, "run_times": {"this_property": ["Our DFT code, r²SCAN+rVV10 single point with Bader charges (9 atoms, 500 k-points, spin-polarised): 14 s on 16 vCPUs (AMD EPYC)."]}}